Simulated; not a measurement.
{"formula": "Sr2BiGaO6", "space_group": "I4/m", "property": "surface energy and band edges", "of": {"face": "(1 1 0)", "terminations": ["BiGaO2, with O at 0.41 Å beneath it as cut", "O, with Sr2O2 at 1.58 Å beneath it as cut"]}, "method": {"name": "r²SCAN on a slab", "program": "dft"}, "notes": ["The cut breaks 12.2 Sr–O (2.81 Å), 6.1 Bi–O (2.09 Å) and 6.1 Ga–O (1.97 Å) bonds per nm², besides 12.2 Sr–O (3.16 Å) contacts, for the two new faces together.", "The slab's two sides differ, so its energy and stress are their means, and any pair of numbers is in the order of the terminations.", "The slab is bare and stoichiometric. A learned potential (PET-OMat) chose its cut.", "The values leave out spin–orbit coupling."], "caution": "Some of these results are doubtful; see the notes after them.", "structure": {"cell": {"a": 5.623, "c": 8.225}, "sites": [["Sr", "4d", 0, 0.5, 0.25], ["Bi", "2a", 0, 0, 0], ["Ga", "2b", 0, 0, 0.5], ["O", "4e", 0, 0, 0.2544], ["O", "8h", 0.2058, 0.3096, 0]], "relaxed_in": "r²SCAN", "starting_structure": "a calculated one from the Alexandria database", "slab": {"atoms": 50, "thickness_A": 19.9, "surface_cell": {"a": 5.72, "b": 5.72, "gamma": 91.9}}}, "values": {"mean_surface_energy_J_per_m2": null, "ionisation_energy_eV": null, "electron_affinity_eV": null}, "ground_state": {"method": "r²SCAN", "program": "dft", "energy_above_hull_meV_per_atom": 22, "magnetic_order": "none"}, "notes_on_the_results": {"notes": ["As cut, the slab has an electric field inside, from a polar cut or from charge that passes between its sides, and it wasn't relaxed. Another termination of this face needn't have one. Such a field tilts a slab's levels, and makes its energy depend on its thickness. So its figures are unreliable, and none is given as a value.", "The remaining notes are on the crystal's structure and ground state.", "At its size, the gap in r²SCAN is typically 20 to 40% too narrow, by our tests, and can be under half the real one."], "on_the_method": {"known_error": "None applies, since it gives no value."}}, "run_times": {"this_property": ["The learned potential PET-OMat, first guess at the structure, which DFT may not use (10 atoms): 8 s on 4 vCPUs (AMD EPYC).", "The learned potential PET-OMat, screening and relaxations of candidate slabs, 3 runs (at most 128 atoms): from 78 s (1 face) to 13 min (12 faces) on 16 vCPUs (AMD EPYC), summing to 17 min.", "r²SCAN single point, 11 runs: from 10 s (10 atoms, 1,700 k-points) to 74 s (100 atoms, 15 k-points, cell with vacuum) on 16 vCPUs, summing to 5.1 min.", "r²SCAN single point, 5 runs: from 19 s (30 atoms, 9 k-points, cell with vacuum) to 37 s (10 atoms, 225 k-points) on 4 vCPUs (Intel Xeon), summing to 2.3 min.", "r²SCAN relaxation in a fixed cell, 6 runs (cell with vacuum): from 12 s (30 atoms, 16 k-points, 5 steps) to 1.8 min (100 atoms, 12 k-points, 8 steps) on 16 vCPUs, summing to 4.0 min.", "r²SCAN single point with band energies, 3 runs (cell with vacuum): from 30 s (50 atoms, 25 k-points, bands at 20 k-points) to 5.2 min (100 atoms, 15 k-points, bands at 22 k-points) on 16 vCPUs, summing to 6.3 min.", "r²SCAN single point with band energies (10 atoms, 5×5×5 k-mesh, bands at 1 k-point): 14 s on 4 vCPUs (Intel Xeon).", "HSE06 single point with band energies (10 atoms, 5×5×5 k-mesh, bands at 2 k-points): 10 s on 16 vCPUs (AMD EPYC).", "HSE06 single point, 3 runs (cell with vacuum): from 31 s (30 atoms, 9 k-points) to 2.0 min (60 atoms, 6 k-points) on 16 vCPUs (Intel Xeon), summing to 3.1 min.", "Together these used 9.7 vCPU-hours.", "These runs were for 4 cuts of its faces together."]}}